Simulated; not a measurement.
{"formula": "AgMnTe2", "space_group": "Ibam", "property": "magnetic ground state among collinear orders", "method": {"name": "r²SCAN+rVV10", "program": "dft", "known_error": "On metals of V to Ni other than oxides and halides in our tests, it told rightly whether a magnet has a net moment or is an antiferromagnet in 82 of 96, made strong magnets' net moments 14% too large on average, and gave moments to 13 of 22 that have no magnetic order. Its competing phases and elements may have used any of our builds. Put on one zero, their energies agreed within 0.13 meV per atom in nine of ten, but about one magnetic run in fifty ended in another state."}, "notes": ["The moments are spins alone, and a site's is that within a sphere whose radius is about 0.4 of its atom's shortest bond.", "The values with spin–orbit coupling rest on a further run, with no atom moved and the spins started along c. All the others leave it out.", "The polarisation is averaged over about 0.1 eV.", "r²SCAN+rVV10 can give a metal moments that are too large, or that the real one lacks, and can choose the wrong order."], "caution": "Some of these results are doubtful; see the notes after them.", "values": {"magnetic_order": "ferromagnetic", "kind_of_order_is_decided_in_this_method": true, "net_moment_μB_per_formula_unit": 4.0, "magnetisation_T": 0.42, "site_moments_μB": {"Mn": 4.04, "Te": -0.1}, "spin_polarisation_at_fermi_level_percent": 100, "whole_band_gap_of_the_insulating_spin_eV": 1.28, "with_spin_orbit": {"sizes_of_spin_moments_μB": {"Mn": 4.04}, "net_spin_moment_μB_per_formula_unit": 4.02}, "without_it_on_the_same_k_points": {"sizes_of_spin_moments_μB": {"Mn": 4.04}, "net_spin_moment_μB_per_formula_unit": 4.0}, "list_of_orders": [{"order": "parallel spins", "energy_meV_per_magnetic_atom": 0}, {"order": "spins opposed in half of the Mn–Mn pairs at 3.05 Å, all at 6.00 Å and half at 6.70 Å", "energy_meV_per_magnetic_atom": 37}, {"order": "spins opposed in half of the Mn–Mn pairs at 3.05 Å, none at 6.00 Å and half at 6.70 Å", "energy_meV_per_magnetic_atom": 52}, {"order": "spins opposed in half of the Mn–Mn pairs at 3.05 Å, none at 6.00 Å and all at 6.70 Å", "energy_meV_per_magnetic_atom": 53}, {"order": "spins opposed in all of the Mn–Mn pairs at 3.05 Å, all at 6.00 Å and half at 6.70 Å", "energy_meV_per_magnetic_atom": 57}]}, "structure": {"cell": {"a": 6.003, "b": 11.981, "c": 6.111}, "sites": [["Ag", "4a", 0, 0, 0.25], ["Mn", "4b", 0.5, 0, 0.25], ["Te", "8j", 0.2244, 0.355, 0]], "relaxed_in": "r²SCAN+rVV10", "starting_structure": "a calculated one from the Alexandria database"}, "ground_state": {"method": "r²SCAN+rVV10", "program": "dft", "energy_above_hull_meV_per_atom": 75}, "notes_on_the_results": {"notes": ["By their coarse meshes of k-points, the list's energies can be several meV off.", "This is the lowest state found from ten collinear starts. The list's distances and energies, per Mn, are from rougher runs with fewer k-points, on the structure relaxed from parallel spins. With the two compared states relaxed and with the full k-points, the best other state of short period (spins opposed in all of the pairs at 3.05 Å, all at 6.00 Å and half at 6.70 Å) lies 50 meV per Mn higher. An order that turns over less often, as with two layers up and two down, or unevenly, as with one spin in four, lies closer to parallel spins, at +29 meV per Mn with the full k-points, but isn't counted as the best other state. The list leaves out further states, from +55 up.", "It is a half-metal, with its gap in the minority spin."]}}